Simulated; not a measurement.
{"title": "The residual resistivity of CoSi2 (fluorite) with In on sites of Si, 12.1 for each 100 of all its sites, which is 18% of its Si sites", "composition, at.%": {"Co": 33.3, "Si": 54.6, "In": 12.1}, "the perfect crystal": "CoSi2 (fluorite), Fm-3m (225)", "series": ["The residual resistivity of CoSi2 (fluorite) with In on sites of Si", "The residual resistivity of CoSi2 (fluorite) with defects, about 12 for each 100 of all the crystal's sites", "The residual resistivity of silicides with In on sites of Si, about 12 for each 100 of all the crystal's sites"], "method": "The Kubo–Greenwood formula, summed by our own script on the levels and velocities of plane-wave PAW DFT in VASP 6.6.1, in r²SCAN, PBEsol and LDA, all on structures that PBEsol relaxed at 400 eV on 2×2×2 k-points. Each method has one self-consistent run on each cell, on 8 other inequivalent k-points, at 400 eV, with a Gaussian smearing of 0.1 eV and the PBE PAW datasets Si, Co and In. These cells have no spin, since PBEsol, begun with parallel moments, had kept none over 0.15 μB by the end of its relaxation, though its iterations can lose weak ones. A periodic cell conducts perfectly by itself, so each one's conductivity, as a mean over directions, was summed with an added scattering rate η of 0.1 to 0.5 eV (a Lorentzian's half width), and fitted to 1/(ρ + aη) + cη. The result is the cells' mean ρ, and the extrapolation is our own. The atoms are at rest, so it leaves out phonons, as well as grain boundaries, surfaces, spin–orbit coupling and localisation beyond the cell.", "structures found by": "Three supercells of different shapes each had 69 Co and 138 Si sites. In each, 25 random Si atoms were replaced by In. Each cell was shaken and relaxed on the learned potential PET-MAD, and PBEsol then relaxed its atoms and its cell. The disorder is frozen in, and wasn't annealed. We didn't calculate whether the crystal would hold so much, or would hold it in this form, so a real film may instead have other defects, clusters or a second phase.", "our tests": "We compared about 680 of our results with about 3 defects for each 100 sites, in PBEsol, with the dilute limit by another method and program, which they needn't match exactly. In hosts with ample carriers, about 530 defects with no spin gave a median of 0.99 times that limit, with four fifths between 0.78 and 1.22 times, and all between 0.3 and 2.5. Another 70 weak scatterers, whose limit is under 5 µΩ·cm, gave 0.8 to 2.3 times, and 34 that were run with spin 0.2 to 1.9. In semimetals and other hosts with few carriers, 46 gave 0.1 to 3.3 times. That leaves out the cases that we call unresolved and ten whose guests lay in another place, and no larger amount was compared. The functionals share these errors, so their spread is no bound on them.", "lab check": "This method narrowly passed its lab check on crystals. r²SCAN (or PBEsol, for three with moments) was off by a factor of 1.32 on average, where our limit for passing is 1.35, against the measured residual resistivities of 21 crystals with 2 to 26% of vacancies or solutes. It gave 0.6 to 1.3 times the measured value, but 3.5 times for one nitride whose perfect crystal is unstable. It put in the right order all ten pairs that differ only in amount, and whose measured values differ by over 20%. None had interstitials or exchanged atoms, and none was of NiAl, TiN, Ru, Mo, Rh or Ir.", "results": {"r²SCAN": {"the residual resistivity, in µΩ·cm": 81.6, "the same from each cell alone, µΩ·cm": [73.2, 84.7, 87.0], "the same from η of 0.2 to 0.6 eV, µΩ·cm": 84.4, "the same for the perfect crystal, which should give zero, µΩ·cm": 0.3, "states at the Fermi level, per eV and atom": 0.38, "the perfect crystal's states there": 0.31}, "PBEsol": {"the residual resistivity, in µΩ·cm": 77.2, "the same from each cell alone, µΩ·cm": [67.3, 80.7, 83.7], "the same from η of 0.2 to 0.6 eV, µΩ·cm": 79.6, "the same for the perfect crystal, which should give zero, µΩ·cm": 0.4, "states at the Fermi level, per eV and atom": 0.41, "the perfect crystal's states there": 0.34}, "LDA": {"the residual resistivity, in µΩ·cm": 76.0, "the same from each cell alone, µΩ·cm": [66.2, 79.5, 82.3], "the same from η of 0.2 to 0.6 eV, µΩ·cm": 78.4, "the same for the perfect crystal, which should give zero, µΩ·cm": 0.4, "states at the Fermi level, per eV and atom": 0.41, "the perfect crystal's states there": 0.34}}, "the methods' range, as % of their mean": 7, "the resistivity over the number of defects for each 100 of all the sites, µΩ·cm": {"r²SCAN": 6.8, "PBEsol": 6.4, "LDA": 6.3}, "each element's rough share of the states at the Fermi level within the atoms' spheres, in r²SCAN, %": {"Co": 74, "Si": 16, "In": 11}, "the relaxed cells, in PBEsol": {"density, g/cm³": 5.91, "the perfect crystal's density, g/cm³": 5.09, "swelling over the perfect crystal with as many sites, % by volume (unsure by 0.5 points or more)": 9.7, "the largest principal strain of any cell against the perfect crystal, at equal volumes, % (unsure by up to 2 points)": 1.5, "rms move of the atoms from their sites, Å": 0.31, "shortest and typical distance from an atom of the first element to the nearest of the second, Å": {"In–In": [2.74, 2.86], "In–Co": [2.41, 2.51], "In–Si": [2.63, 2.74], "Co–Co": [2.65, 3.59], "Co–Si": [2.12, 2.25], "Si–Si": [2.41, 2.56]}}, "the first cell": {"vectors, Å": [[5.444, -8.215, 8.203], [-10.898, -8.232, -2.745], [8.241, -8.294, -11.066]], "atoms, Å": [["Si", 1.44, -15.0, -9.69], ["Si", 4.27, -12.33, -6.99], ["Si", 4.15, -12.42, -9.59], ["Si", 6.76, -9.51, -6.95], ["Si", 6.85, -9.53, -9.65], ["Si", -1.33, -14.98, -9.65], ["Si", 1.36, -17.92, -6.96], ["Si", 3.91, -14.84, -4.02], ["Si", 6.91, -12.56, -4.39], ["Si", 6.81, -12.15, -7.01], ["Si", -1.21, -17.74, -6.95], ["Si", 6.77, -15.06, -1.16], ["Si", 6.56, -15.36, -4.67], ["Si", 9.65, -12.54, -1.25], ["Si", 9.52, -12.85, -4.73], ["Si", 1.39, -17.89, -4.22], ["Si", 6.8, -17.77, -1.1], ["Si", 4.17, -6.9, -6.84], ["Si", 9.42, -15.07, -1.35], ["Si", 1.38, -20.7, -1.42], ["Si", 1.32, -20.68, -4.17], ["Si", 4.21, -17.71, -1.32], ["Si", 1.45, -9.6, -6.81], ["Si", -1.36, -15.0, -6.89], ["Si", 1.35, -12.25, -6.94], ["Si", 4.16, -9.54, -4.18], ["Si", 4.15, -9.56, -6.89], ["Si", -4.07, -15.0, -6.81], ["Si", -4.07, -15.08, -9.72], ["Si", -1.28, -12.33, -6.86], ["Si", 1.27, -15.18, -4.02], ["Si", 4.29, -12.28, -4.21], ["Si", 6.59, -9.33, -1.16], ["Si", -1.36, -15.04, -4.21], ["Si", 4.07, -15.11, 1.42], ["Si", 4.14, -15.18, -1.27], ["Si", 6.84, -12.41, 1.39], ["Si", -1.36, -17.87, -1.34], ["Si", 1.36, -15.03, -1.36], ["Si", 1.41, -6.9, -6.79], ["Si", -6.73, -12.46, -6.94], ["Si", 9.56, -12.39, 1.41], ["Si", -3.99, -9.6, -6.79], ["Si", -4.06, -12.35, -6.89], ["Si", -1.3, -9.57, -4.16], ["Si", -1.39, -9.58, -6.82], ["Si", 1.39, -6.96, -4.19], ["Si", -1.39, -12.27, -4.22], ["Si", 1.46, -9.57, -1.42], ["Si", 1.42, -9.55, -4.17], ["Si", 4.13, -6.84, -1.49], ["Si", 4.16, -6.91, -4.19], ["Si", -3.97, -12.23, -4.25], ["Si", 1.35, -12.46, 1.31], ["Si", 1.42, -12.38, -1.34], ["Si", 3.95, -9.83, 1.21], ["Si", 4.11, -9.52, -1.39], ["Si", -4.09, -14.93, -4.21], ["Si", -1.08, -12.06, -1.68], ["Si", 1.4, -15.13, 1.42], ["Si", 4.16, -12.49, 4.04], ["Si", 4.21, -12.47, 1.33], ["Si", 7.06, -9.91, 4.38], ["Si", -1.23, -15.23, 1.55], ["Si", 1.42, -4.27, -4.19], ["Si", -6.79, -9.4, -4.41], ["Si", -1.31, -17.87, 1.29], ["Si", -4.1, -6.96, -4.14], ["Si", -4.09, -9.59, -4.13], ["Si", -1.3, -6.97, -1.5], ["Si", -1.28, -6.94, -4.14], ["Si", 1.18, -4.56, -1.66], ["Si", -1.2, -9.6, 1.31], ["Si", -1.28, -9.55, -1.42], ["Si", 1.39, -6.89, 1.26], ["Si", 1.45, -7.04, -1.46], ["Si", -6.67, -12.08, -1.32], ["Si", -4.03, -9.6, -1.35], ["Si", 1.42, -9.98, 3.85], ["Si", 1.48, -9.72, 1.22], ["Si", 3.89, -6.6, 4.16], ["Si", 3.9, -6.36, 0.93], ["Si", -4.16, -12.18, 1.59], ["Si", -1.41, -15.07, 4.14], ["Si", -4.04, -4.19, -1.46], ["Si", 1.45, -12.52, 4.03], ["Si", 4.41, -9.89, 7.01], ["Si", -4.05, -15.07, 4.19], ["Si", -4.72, -15.7, 1.26], ["Si", -1.34, -12.43, 4.12], ["Si", -9.4, -9.61, -4.03], ["Si", -6.85, -6.72, -1.32], ["Si", -6.62, -9.36, -1.04], ["Si", 4.21, -15.13, -9.66], ["Si", -1.37, -4.27, -1.51], ["Si", -9.42, -9.4, -1.34], ["Si", -3.94, -9.53, 1.4], ["Si", 6.99, -15.52, -7.2], ["Si", -1.24, -6.99, 1.34], ["Si", 9.52, -12.37, -7.16], ["Si", 1.34, -17.91, -9.6], ["Si", -4.02, -12.36, 4.12], ["Si", 7.13, -17.97, -4.46], ["Si", -0.98, -9.84, 3.86], ["Si", 1.26, -6.62, 3.8], ["Si", -6.84, -12.25, 1.31], ["Si", 3.91, -18.05, -7.06], ["Si", 6.92, -20.58, -4.21], ["Si", 1.66, -9.82, 6.38], ["Si", 12.24, -15.1, -1.5], ["Si", 4.02, -20.74, -4.38], ["Si", -1.31, -15.13, -12.41], ["Si", 1.52, -12.32, -9.6], ["Co", 0.15, -16.31, -11.02], ["Co", 2.79, -13.63, -10.96], ["Co", 5.51, -11.06, -11.32], ["Co", -0.09, -19.36, -8.28], ["Co", 2.76, -16.63, -8.48], ["Co", 5.7, -13.87, -8.2], ["Co", 8.13, -10.85, -8.33], ["Co", 2.69, -19.28, -5.55], ["Co", 5.77, -17.07, -6.09], ["Co", 7.92, -13.84, -6.04], ["Co", 5.97, -18.93, -2.77], ["Co", 7.46, -16.4, -2.79], ["Co", 10.65, -13.76, -2.78], ["Co", -2.74, -13.83, -11.15], ["Co", -2.75, -16.21, -8.21], ["Co", 0.03, -13.64, -8.3], ["Co", 2.8, -11.01, -8.17], ["Co", 5.47, -8.16, -8.3], ["Co", 0.02, -16.49, -5.5], ["Co", 2.96, -13.52, -5.57], ["Co", 5.49, -10.96, -5.6], ["Co", 0.02, -19.42, -2.75], ["Co", 2.82, -16.27, -2.75], ["Co", 5.72, -14.08, -3.0], ["Co", 8.86, -11.49, -3.25], ["Co", 5.45, -16.44, 0.15], ["Co", 8.23, -13.79, 0.13], ["Co", -5.37, -13.78, -8.26], ["Co", -2.66, -11.0, -8.09], ["Co", -2.66, -13.66, -5.53], ["Co", -0.03, -10.87, -5.58], ["Co", 2.81, -8.25, -5.52], ["Co", -2.76, -16.33, -2.86], ["Co", -0.07, -13.76, -2.75], ["Co", 2.84, -10.77, -2.79], ["Co", 5.46, -8.15, -2.73], ["Co", 0.03, -16.47, 0.16], ["Co", 2.7, -13.83, 0.05], ["Co", 5.46, -10.95, 0.01], ["Co", 5.49, -13.79, 2.71], ["Co", 8.26, -11.06, 2.82], ["Co", -5.39, -10.92, -5.59], ["Co", -2.7, -8.25, -5.43], ["Co", -5.44, -13.47, -2.98], ["Co", -2.65, -10.85, -2.82], ["Co", 0.07, -8.29, -2.81], ["Co", 2.72, -5.68, -2.9], ["Co", -3.17, -14.18, 0.9], ["Co", 0.13, -10.91, -0.15], ["Co", 2.85, -8.18, 0.05], ["Co", -2.9, -16.32, 2.59], ["Co", 0.02, -13.82, 2.8], ["Co", 2.74, -11.24, 2.56], ["Co", 4.44, -7.89, 2.42], ["Co", 0.17, -2.93, -2.66], ["Co", -7.74, -10.38, -2.61], ["Co", -5.62, -8.38, -2.82], ["Co", -2.63, -5.57, -2.88], ["Co", -5.42, -10.81, 0.22], ["Co", -2.56, -8.32, 0.06], ["Co", 0.03, -5.75, -0.18], ["Co", -5.22, -13.89, 2.57], ["Co", -2.73, -10.83, 2.89], ["Co", 0.31, -8.37, 2.67], ["Co", 2.82, -5.4, 2.64], ["Co", -2.72, -13.68, 5.5], ["Co", 0.11, -11.16, 5.36], ["Co", 2.37, -8.21, 4.86], ["Co", -10.81, -8.3, -2.69], ["In", 4.22, -15.27, -6.8], ["In", -1.37, -17.73, -9.64], ["In", 1.44, -15.07, -6.89], ["In", 4.22, -17.77, -4.2], ["In", -1.28, -12.19, -9.87], ["In", 1.41, -12.34, -4.12], ["In", 4.19, -12.46, -1.51], ["In", 7.0, -9.75, -3.96], ["In", 1.4, -17.84, -1.44], ["In", 7.01, -12.2, -1.58], ["In", -1.51, -17.98, -4.18], ["In", -1.53, -14.9, -1.13], ["In", -4.35, -15.04, -1.34], ["In", 6.68, -9.54, 1.65], ["In", -3.84, -12.36, -1.16], ["In", -7.1, -12.16, -4.2], ["In", -1.41, -12.38, 1.22], ["In", 4.21, -9.72, 4.12], ["In", -4.11, -6.91, -1.35], ["In", -1.33, -4.16, 1.25], ["In", 1.48, -3.9, 1.05], ["In", 9.26, -15.46, -4.26], ["In", 1.46, -20.82, -6.99], ["In", 4.02, -9.57, -9.97], ["In", 12.15, -15.44, -4.31]]}, "run_times": ["relaxations with the learned potential PET-MAD, and not DFT, 4 runs (207 atoms): 48 to 204 s each on 4 vCPUs (AMD EPYC, Intel Xeon).", "PBEsol test for moments, in VASP, 4 runs (207 atoms): 1,780 to 2,095 s each on 32 vCPUs (AMD EPYC, Intel Xeon).", "PBEsol relaxation, in VASP, 8 runs (207 atoms): 530 to 4,403 s each on 32 vCPUs (AMD EPYC, Intel Xeon).", "r²SCAN single point with optical matrix elements, in VASP, 6 runs (207 atoms): 1,661 to 4,357 s each on 32 vCPUs (AMD EPYC, Intel Xeon).", "PBEsol single point with optical matrix elements, in VASP, 6 runs (207 atoms): 1,045 to 2,916 s each on 32 vCPUs (AMD EPYC, Intel Xeon).", "LDA single point with optical matrix elements, in VASP, 6 runs (207 atoms): 1,240 to 2,716 s each on 32 vCPUs (AMD EPYC, Intel Xeon)."]}